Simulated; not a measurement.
{"formula": "Y3Ga0.25Al0.75C", "space_group": "Pm-3m", "property": "random alloy", "of": {"alloy": "Y3Ga1-xAlxC", "x": 0.75}, "method": {"name": "r²SCAN on a special quasirandom cell of 80 atoms, at 0 K and without the entropy of mixing", "program": "The DFT code, and icet 4.0 for the arrangement", "known_error": "We have no test on such alloys, and in our tests on eight alloys of two metals, the mixing energy missed the measured or fitted one by 17 meV per atom on average, and by 48 in Cu–Au."}, "notes": ["In our tests two codes' mixing energies differed by up to 1.3 meV per atom, which here would be 0.03 eV in the interaction parameter.", "Neither end member was found to have moments, and the cell was calculated without spin.", "The cell holds only 4 Ga atoms, so it is a rough stand-in for a random alloy.", "The distances are means over each shared site's 12 nearest atoms."], "structure": {"cell": {"a": 4.879}, "sites": [["Y", "3c", 0, 0.5, 0.5], [{"Ga": 0.25, "Al": 0.75}, "1a", 0, 0, 0], ["C", "1b", 0.5, 0.5, 0.5]], "relaxed_in": "r²SCAN", "starting_structure": "one between the relaxed Y3GaC and Y3AlC, both begun in the structure of Y3GaC, which is a calculated one from the Materials Project"}, "values": {"mixing_energy_meV_per_atom": 0.2, "interaction_parameter_eV_per_shared_site": 0.005, "formation_energy_eV_per_atom": -0.551, "density_g_per_cm3": 4.52, "volume_Å3_per_atom": 23.23, "volume_above_vegards_law_percent": 0.0, "mean_nearest_neighbour_distances_Å": {"Y–Ga": 3.44, "Y–Al": 3.45}}, "ground_state": {"method": "r²SCAN", "program": "dft", "energy_above_hull_meV_per_atom": 2}, "notes_on_the_results": {"notes": ["By a learned potential, Y3GaC would distort in this structure and gain 20 meV per atom. Its energy and volume leave that out, while the alloy's cell was free to distort, so the mixing energy may be too low, and the departure from Vegard's law may be the distortion's.", "The mixing energy takes the end members on the cell's own k-points, and would be 0.3 meV per atom with them on their usual meshes. In our tests on small cells of metals, the k-points left errors of up to 4 meV per atom in the mixing energy.", "The structure is the supercell's average, in Y3GaC's symmetry, and the atoms lie up to 0.02 Å from its sites. A learned potential took the relaxation's first steps, and DFT finished it.", "The formation energy is relative to hcp Y (ferromagnetic in r²SCAN, unlike the real metal; the moments lower that metal by about 40 meV per Y atom), fcc Al, α-Ga and graphite."]}, "run_times": {"this_property": ["r²SCAN single point, 5 runs (5 atoms): from 7 s (250 k-points, light settings) to 13 s (250 k-points, spin-polarised, light settings) on 4 vCPUs (AMD EPYC), summing to 50 s.", "r²SCAN relaxation (5 atoms, 500 k-points, 4 steps): 10 s on 4 vCPUs (AMD EPYC).", "r²SCAN single point with band energies, 3 runs (5 atoms, 500 k-points): from 8 s (bands at 9 k-points) to 18 s (bands at 232 k-points) on 4 vCPUs (AMD EPYC), summing to 40 s.", "The learned potential PET-MAD, first guess at the structure, which DFT may not use (5 atoms): 18 s on 4 vCPUs (AMD EPYC).", "r²SCAN single point, 7 runs (5 atoms): from 4 s (7×7×7 k-mesh, light settings) to 34 s (960 k-points) on 4 vCPUs (AMD EPYC), summing to 95 s.", "r²SCAN single point (80 atoms, 60 k-points): 4.3 min on 16 vCPUs (AMD EPYC).", "r²SCAN relaxation (5 atoms, 500 k-points, 2 steps): 6 s on 4 vCPUs (AMD EPYC).", "r²SCAN relaxation (80 atoms, 3×3×3 k-mesh, 4 steps): 2.6 min on 16 vCPUs (AMD EPYC).", "r²SCAN single point with band energies, 4 runs (5 atoms, 500 k-points): from 5 s (bands at 9 k-points) to 8 s (bands at 232 k-points) on 4 vCPUs (AMD EPYC), summing to 26 s.", "The learned potential PET-MAD, relaxations of the shaken end members, with the choice of their supercell, 2 runs: 71 s (80 atoms) and 95 s (105 atoms) on 4 vCPUs (Intel Xeon).", "HSE06 single point with band energies, 2 runs (5 atoms, 128 k-points, bands at 2 k-points): 8 to 9 s each on 16 vCPUs (AMD EPYC).", "icet and the learned potential PET-MAD, search for a special quasirandom structure, and its relaxation to start DFT from (80 atoms): 38 s on 4 vCPUs (Intel Xeon).", "Together these used 2.4 vCPU-hours.", "Its runs, timed or not, include those on its pure end members."]}}